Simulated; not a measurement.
{"material": "amorphous B₆₁H₂₃N₁₆ at 2.078 g/cm³", "family": "covalent amorphous films", "design": {"base": "B", "second": "N", "second_percent": 16, "third": "H", "third_percent": 23, "fourth": null, "fourth_percent": 0, "packing": 83}, "nominal_atomic_percent": {"B": 61.0, "H": 23.0, "N": 16.0}, "method": "Learned potentials (NEPs) cooled 6 melts of about 119 atoms (starting temperature 3000 to 3200 K) at 6.5 to 7.1 K/ps, at the design's density. Of several coolings of each, the amorphous one of lowest energy was annealed by the learned potential PET-MAD. The amorphous ones were 4 from NEP89. r²SCAN+rVV10 then relaxed each glass's atoms at 0 K. Springs hindered gas molecules from forming while it was hot, and where there is Si they also hinder any O from bonding to C or H. The density is an input. So fast a quench leaves far more dangling bonds than a real film has, and the composition may really crystallise or unmix. VASP then calculated the cells in r²SCAN+rVV10 at one k-point, without spin. A cell counts as relaxed if no force is over 0.15 eV/Å. A learned potential proposes how the ions follow a strain or a field, and directions in which it slides are pinned. That can leave one cell's modulus a fifth too high. The moduli are Voigt's averages, an upper bound. Neighbours are counted within 0.4 Å of the sum of their covalent radii but not across four-membered rings, and their means are over the atoms other than hydrogen. The mean bond length averages each kind of bond's median, and leaves out bonds to hydrogen. The formation energy is from the elements' crystals and molecules, whose runs had their own cutoff and k-meshes, with no correction. The electrons' responses are plain r²SCAN's. ε∞ and the Born charges are from our DFT code, by perturbation theory on a 6×6×6 mesh, and the ions' part of κ from its r²SCAN+rVV10 forces at one k-point, all with the cells as VASP had relaxed them. VASP's spectrum, of independent electrons on a 2×2×2 mesh, serves only to test each cell's gap and ε∞. No index is given.", "check_against_measurements": {"summary": "Against measurements on deposited films, at their measured densities, this method's mean error, and its root-mean-square error in a change, were: Young's modulus 15% high and 31% (9 cases, and 4 with no value); index 31% high and 76% (10 cases, and 7 with no value); dielectric constant κ 4% low and 23% (13 cases, and 1 with no value). Over amorphous materials of all sorts, they were 1% high and 2% for 50 bond lengths, and 1% high and 13% for 53 coordination numbers. The index did no better than predicting no change. No formation energy or thermal conductivity was compared. Those cases had ε∞, the Born charges and the forces from VASP, so κ with our DFT code's hasn't been compared with measurements.", "properties": {"Young's modulus": {"bar": "missed, with an error in a change of 31%, against a bar of 22% and 143% for predicting no change", "least_change_taken_as_resolved": "37%"}, "dielectric constant κ": {"bar": "missed, with an error in a change of 23%, against a bar of 15% and 40% for predicting no change", "least_change_taken_as_resolved": "27%"}, "mean bond length": {"bar": "missed, with an error in a change of 2.7% among films, against a bar of 2% and 22% for predicting no change", "least_change_taken_as_resolved": "4%"}, "mean coordination number": {"bar": "missed, with an error in a change of 13% (15% among films), against a bar of 10% and 69% for predicting no change", "least_change_taken_as_resolved": "17%"}}, "failed": {"refractive index": "an error in a change of 76%, against a bar of 3.5% and 18% for predicting no change"}}, "caution": "Some of these results are doubtful; see the notes after them.", "density_g_per_cm3": {"mean": 2.078, "standard_error": 0.0, "cells": 3}, "youngs_modulus_gpa": {"mean": 215.519, "standard_error": 7.754, "cells": 3}, "mean_coordination": {"mean": 4.945, "standard_error": 0.066, "cells": 3}, "mean_bond_length_angstrom": {"mean": 1.7, "standard_error": 0.008, "cells": 3}, "formation_energy_ev_per_atom": {"mean": -0.24, "standard_error": 0.019, "cells": 3}, "pressure_gpa": {"mean": 4.23, "standard_error": 1.251, "cells": 3}, "reuss_lower_bound_on_youngs_modulus_gpa": 196.199, "neighbours": {"B": {"B": {"number": 4.286, "median_distance_angstrom": 1.773}, "H": {"number": 0.29, "median_distance_angstrom": 1.189}, "N": {"number": 0.779, "median_distance_angstrom": 1.499}}, "H": {"B": {"number": 0.768, "median_distance_angstrom": 1.189}, "N": {"number": 0.293, "median_distance_angstrom": 1.026}}, "N": {"B": {"number": 2.965, "median_distance_angstrom": 1.499}, "H": {"number": 0.421, "median_distance_angstrom": 1.026}}}, "notes_on_the_results": {"known_limit": "A later test found that the cells of amorphous B₆₁H₂₃N₁₆ at 2.078 g/cm³ (a packing of 83) have partly unmixed. The means over the cells may therefore depend on their size, and needn't be a uniform film's.", "remarks": ["2 of the 6 melts ended with crystallites or stacked layers, and are left out.", "Cell 3 gave no relaxation. The relaxation stalled.", "HSE06's highest filled and lowest empty levels at Γ, which may be a defect's, lie 1.80 eV apart in the cells. It puts the six levels on each side of the gap 0.67 eV further apart, on average, than r²SCAN does."]}, "run_times": ["melt and quenches on learned NEPs in LAMMPS, and an anneal on PET-MAD-S 1.6, 6 runs (118 to 120 atoms): 5,406 to 5,861 s each on 4 vCPUs (AMD EPYC).", "r²SCAN response to a field in our DFT code, 3 runs (118 atoms): 44 to 50 s each on one H100.", "r²SCAN+rVV10 force constants in our DFT code, along moves proposed by the learned potential PET-MAD-S 1.6, 3 runs (118 atoms): 430 to 1,918 s each on 8 vCPUs (AMD EPYC, Intel Xeon)."]}